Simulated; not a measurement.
{"subject": "A step of wet etching: the Si–Si bond of SiF–Si across the dimer of a nine-atom cage cut from Si(100) and capped with H, attacked in water by peracetic acid, as an oxidant, with 3 further water molecules", "context": "The cluster is a free molecule that stands for one site of silicon, with no lattice to hold it. The etchant is met in mixtures of HF, H₂O₂ and acetic acid. Clusters and etchants are crossed systematically, so this needn't be a workable etch, and one step's rate isn't a film's etch rate.", "cluster_smiles": "F[Si:1]12[SiH2][SiH]3[SiH2][SiH]([SiH2]1)[SiH2][SiH:2]2[SiH2]3", "etchant_smiles": "[OH:3][O:4]C(C)=O", "numbered_atoms": "1 is the centre, 2 leaves it, and 3 or an atom like it attacks, and parts from 4. Protons on N, O, S and halogens are free to move, so the names are of the starting forms.", "total_charge": 0, "method": {"search": "A learned potential (OrbMol-v2), with a correction for the solvent that we fitted to DFT, searched at random for the complexes, intermediates and saddles, with protons passing directly or by way of the other molecules. It kept only paths on which the named etchant breaks the named bond, though a water may bind the centre too, and which leave the cluster's other bonds whole. So an attack by another of the molecules, on another bond or on a capping group may be faster. Most of that search ran on a quicker network that we taught to copy the potential, which then refined the lowest. All structures are closed shells, so no path by way of radicals, or of the solid's own electrons and holes, was searched.", "structures_and_vibrations": "B3LYP-D4 in PySCF, in a C-PCM continuum of water with SMD's radii (but at least 2 Å for metals), then converged the lowest candidates, followed each saddle downhill to both its ends by relaxations in short steps, and gave the vibrations, by differences of its forces. Its basis is def2-SVP on H to F, and def2-TZVP on heavier atoms without the main groups' f functions, with diffuse functions on N, chalcogens and halogens. Every structure, vibration and energy here is from DFT or beyond. ", "energies": "Final energies are single points by PySCF, in the def2-TZVPD basis with density fitting, in SMD's continuum of water at 25 °C, with SMD18's radii for Br and I and at least 2 Å for each metal. Elements past Kr have def2's scalar-relativistic core potentials, and there is no other relativity, no spin–orbit coupling and no counterpoise correction. The second continuum is C-PCM, with 1.2 times the van der Waals radii (1.32 Å for H, and at least 2.4 Å for metals) and no surface tensions. The values in a vacuum are on the same structures. There most ions with two or more negative charges don't bind their last electrons, which only the basis holds in. CCSD(T) is a composite estimate of its basis limit in a vacuum, with ωB97M-V's solvation energy added: Hartree–Fock in quadruple zeta, MP2's correlation extrapolated from triple and quadruple zeta (both by PySCF), and Psi4's DLPNO-CCSD(T) less its local MP2 in triple zeta, with its normal cut-offs, but for a tight one on pairs and looser ones on triples. The bases are jun-cc-pV(n+d)Z for H, B to F and Al to Cl, cc-pwCVnZ for the d block, and aug-cc-pwCVnZ less its highest diffuse shell for the heavier p block, with core potentials from Cu on. The d block's outer cores and the heavier p block's d shells are correlated, and other cores are frozen. On 14 small reactions of ours, the local approximation was 0.014 eV (0.6% of their mean size) from canonical CCSD(T) on average, and at most 0.04 eV (3%), and bound every complex a little too weakly.", "charges_and_bond_orders": "Charges, Wiberg's bond orders (both in intrinsic atomic orbitals) and frontier levels are ωB97M-V's in SMD. Atoms are numbered by their lines in that point's own structure, and angles are in degrees.", "free_energies": "A free energy adds to each method's energy the zero-point and thermal terms of a rigid rotor and harmonic oscillator, with Grimme's free-rotor entropy for soft modes, at 1 mol/L. Each state is the lowest arrangement that was found for it, with no symmetry number or entropy of conformers, so values are for one bond. Changes of conformer and of hydrogen bonds, the moves of protons away from an intermediate's centre or within the reactants' and products' complexes, and a metal's uptake of water are all taken to be fast.", "barriers_and_rates": "The barrier is the largest rise in free energy along the path, from the separate reactants, their complex, or any intermediate that is reached before that rise's top. B3LYP-D4, with estimated thermal terms, judges which minima off the path are so reached. But where such a minimum seemed deep enough to raise the barrier, and its way in lay within about 30 kJ/mol of that top, ωB97M-V at 25 °C settles it for all methods. Every method's barrier is along the path that is lowest by ωB97M-V, which needn't be its own lowest. Rates are Eyring's, with no tunnelling or recrossing. The continuum is that of pure water at 25 °C at every temperature, which is a rough stand-in for a hot or concentrated bath, and its own entropy is counted in the energy. Bringing molecules together costs a gas's entropy here, so a barrier from the separate reactants probably grows too fast with temperature, by roughly 15 kJ/mol in 100 K, and these rates give no reliable activation energy."}, "known_errors": "These calculations missed their check against measurements, in every method. On 31 measured rates of molecules in water, ωB97M-V's barriers are 13 kJ/mol (17%) off on average, which is over a hundredfold in rate. It orders 49 of 53 clearly different pairs of molecules' rates rightly, but its differences are about as far off as the measured ones are large. Against 19 etch rates of Si, Ge and their compounds, each taken as one site's barrier, it's 27 kJ/mol (30%) off, and orders only 16 of 21 clear pairs rightly, so it doesn't predict selectivities. Its 22 activation energies are 30 kJ/mol (51%) too low on average. No molecule tested an oxidation, fluoride's attack on Si, or any bond of Si or Ge but Si–O, and nothing tested HfO₂, ZrO₂, a low-k film or any III–V compound but AlN. For Si–Si and Si–H bonds, ωB97M-V's barriers are 4 kJ/mol (5%) off on average against five etch rates of silicon, in baths with no oxidant. In our oxidations by peroxides, ωB97M-V is on average 14 kJ/mol (about 12% of the barrier) above CCSD(T) at 100 highest saddles whose O–O is over 1.7 Å, by up to 49, but on average level with it at 292 shorter ones. So a barrier with a long O–O is probably too high, and its choice between two mechanisms with unlike O–O lengths is unreliable. The products' complex is the lowest oxidised form that was found, which may lie further steps beyond the last saddle. In our own tests, three new searches in place of the one, with an earlier and less thorough way of following them up, moved 102 barriers by 4 kJ/mol (6%) on average, 13 of them by over 10, and by at most 26. Converging and vibrating the structures again in a triple-zeta basis on every atom moved 21 smaller cases' barriers by 1.2 kJ/mol (1.4%) on average, and by at most 4. The forces leave out the grid's response. Adding it, on a finer grid, moved 34 structures' free energies by 0.3 kJ/mol on average (0.4% of a typical barrier), and by at most 3.", "separate_reactants": {"about": "The zero of every level is the cluster alone at 1 mol/L, and the etchant together with its waters at 1 mol/L, each in the continuum.", "cluster": {"centre": "Si2", "centre's_charge": 0.6, "centre's_neighbours": [{"atoms": "Si2–Si8", "group": "SiH(Si)(Si), which leaves", "length_ang": 2.38, "bond_order": 0.94, "charge": 0.01}, {"atoms": "Si2–F1", "group": "F", "length_ang": 1.648, "bond_order": 0.6, "charge": -0.58, "hydrogen_bonds_accepted": 0, "angle_from_the_leaving_atom": 112}, {"atoms": "Si2–Si3", "group": "SiH₂(Si)", "length_ang": 2.354, "bond_order": 0.96, "charge": 0.2, "angle_from_the_leaving_atom": 106}, {"atoms": "Si2–Si10", "group": "SiH₂(Si)", "length_ang": 2.354, "bond_order": 0.96, "charge": 0.2, "angle_from_the_leaving_atom": 106}], "highest_filled_eV": -8.915, "lowest_empty_eV": -0.143}, "etchant_with_its_waters": {"molecules": "C₂H₄O₃ + 3 H₂O", "highest_filled_eV": -11.032}}, "mechanism": "oxidation in several steps", "lowest_path_found": [{"point": "the reactants' complex", "molecules": "Si₉H₁₃F + C₂H₄O₃ + 3 H₂O", "free_energy_at_25_C_kJ_per_mol": {"ωB97M-V": 22.0, "PBE0-D3(BJ)": 24.1, "r²SCAN-D4": 22.3, "LC-ωPBE-D3(BJ)": 23.5, "ωB97M-V in C-PCM": 31.0}, "energy_without_thermal_terms_by_ωB97M-V_kJ_per_mol": -32.8, "centre": "Si2", "centre's_charge": 0.56, "centre's_neighbours": [{"atoms": "Si2–Si9", "group": "SiH(Si)(Si), which leaves", "length_ang": 2.377, "bond_order": 0.95, "charge": 0.01}, {"atoms": "Si2–F1", "group": "F", "length_ang": 1.653, "bond_order": 0.59, "charge": -0.57, "hydrogen_bonds_accepted": 1, "angle_from_the_leaving_atom": 112}, {"atoms": "Si2–Si3", "group": "SiH₂(Si)", "length_ang": 2.35, "bond_order": 0.97, "charge": 0.21, "angle_from_the_leaving_atom": 106}, {"atoms": "Si2–Si7", "group": "SiH₂(Si)", "length_ang": 2.354, "bond_order": 0.96, "charge": 0.21, "angle_from_the_leaving_atom": 106}]}, {"point": "saddle 1", "what": "Between the two ends of its descents, Si2–O11 forms and H36 moves from O11 to O16.", "unstable_mode_per_cm": "297i", "that_mode_mostly_changes": ["O11–H36", "O16–H36"], "free_energy_at_25_C_kJ_per_mol": {"ωB97M-V": 65.3, "PBE0-D3(BJ)": 66.6, "r²SCAN-D4": 55.0, "LC-ωPBE-D3(BJ)": 70.3, "ωB97M-V in C-PCM": 77.3}, "energy_without_thermal_terms_by_ωB97M-V_kJ_per_mol": 13.9, "centre": "Si2", "centre's_charge": 0.69, "centre's_neighbours": [{"atoms": "Si2–Si9", "group": "SiH(Si)(Si), which leaves", "length_ang": 2.392, "bond_order": 0.9, "charge": -0.01}, {"atoms": "Si2–F1", "group": "F", "length_ang": 1.676, "bond_order": 0.55, "charge": -0.57, "hydrogen_bonds_accepted": 1, "angle_from_the_leaving_atom": 125}, {"atoms": "Si2–Si3", "group": "SiH₂(Si)", "length_ang": 2.356, "bond_order": 0.94, "charge": 0.19, "angle_from_the_leaving_atom": 109}, {"atoms": "Si2–Si7", "group": "SiH₂(Si)", "length_ang": 2.413, "bond_order": 0.86, "charge": 0.12, "angle_from_the_leaving_atom": 99}, {"atoms": "Si2–O11", "group": "O(O)", "length_ang": 2.121, "bond_order": 0.27, "charge": -0.46, "hydrogen_bonds_accepted": 1, "angle_from_the_leaving_atom": 79}], "other_changing_bonds": [{"atoms": "O11–H36", "length_ang": 1.302, "bond_order": 0.34}, {"atoms": "O16–H36", "length_ang": 1.132, "bond_order": 0.5}]}, {"point": "intermediate 1", "what": "an adduct", "molecules": "Si₉C₂H₁₆O₃F⁻ + H₃O⁺ + 2 H₂O", "free_energy_at_25_C_kJ_per_mol": {"ωB97M-V": 64.0, "PBE0-D3(BJ)": 65.5, "r²SCAN-D4": 57.7, "LC-ωPBE-D3(BJ)": 69.4, "ωB97M-V in C-PCM": 77.9}, "energy_without_thermal_terms_by_ωB97M-V_kJ_per_mol": 1.4, "centre": "Si2", "centre's_charge": 0.72, "centre's_neighbours": [{"atoms": "Si2–Si9", "group": "SiH(Si)(Si), which leaves", "length_ang": 2.382, "bond_order": 0.92, "charge": -0.01}, {"atoms": "Si2–F1", "group": "F", "length_ang": 1.692, "bond_order": 0.52, "charge": -0.58, "hydrogen_bonds_accepted": 1, "angle_from_the_leaving_atom": 122}, {"atoms": "Si2–Si3", "group": "SiH₂(Si)", "length_ang": 2.368, "bond_order": 0.93, "charge": 0.18, "angle_from_the_leaving_atom": 108}, {"atoms": "Si2–Si7", "group": "SiH₂(Si)", "length_ang": 2.432, "bond_order": 0.84, "charge": 0.11, "angle_from_the_leaving_atom": 98}, {"atoms": "Si2–O11", "group": "O(O)", "length_ang": 2.001, "bond_order": 0.33, "charge": -0.48, "hydrogen_bonds_accepted": 1, "angle_from_the_leaving_atom": 91}]}, {"point": "saddle 2", "what": "Between the two ends of its descents, Si9–O11 forms, Si2–Si9 breaks, O11–O12 breaks, H32 moves from O16 to O12 and H37 moves from O17 to O16.", "unstable_mode_per_cm": "96i", "that_mode_mostly_changes": ["Si9–O11", "O11–O12"], "free_energy_at_25_C_kJ_per_mol": {"ωB97M-V": 69.9, "PBE0-D3(BJ)": 65.3, "r²SCAN-D4": 41.5, "LC-ωPBE-D3(BJ)": 83.9, "ωB97M-V in C-PCM": 85.4}, "energy_without_thermal_terms_by_ωB97M-V_kJ_per_mol": 15.1, "centre": "Si2", "centre's_charge": 0.79, "centre's_neighbours": [{"atoms": "Si2–Si9", "group": "SiH(Si)(Si), which leaves", "length_ang": 2.481, "bond_order": 0.76, "charge": -0.03}, {"atoms": "Si2–F1", "group": "F", "length_ang": 1.721, "bond_order": 0.48, "charge": -0.59, "hydrogen_bonds_accepted": 1, "angle_from_the_leaving_atom": 145}, {"atoms": "Si2–Si3", "group": "SiH₂(Si)", "length_ang": 2.357, "bond_order": 0.93, "charge": 0.16, "angle_from_the_leaving_atom": 104}, {"atoms": "Si2–Si7", "group": "SiH₂(Si)", "length_ang": 2.412, "bond_order": 0.85, "charge": 0.12, "angle_from_the_leaving_atom": 96}, {"atoms": "Si2–O11", "group": "O(O)", "length_ang": 1.796, "bond_order": 0.52, "charge": -0.52, "hydrogen_bonds_accepted": 1, "angle_from_the_leaving_atom": 74}], "other_changing_bonds": [{"atoms": "Si9–O11", "length_ang": 2.642, "bond_order": 0.1}, {"atoms": "O11–O12", "length_ang": 1.529, "bond_order": 0.85}, {"atoms": "O16–H37", "length_ang": 1.432, "bond_order": 0.24}, {"atoms": "O17–H37", "length_ang": 1.063, "bond_order": 0.59}]}, {"point": "the products' complex", "molecules": "Si₉H₁₃OF + C₂H₄O₂ + 3 H₂O", "free_energy_at_25_C_kJ_per_mol": {"ωB97M-V": -491.5, "PBE0-D3(BJ)": -466.5, "r²SCAN-D4": -476.2, "LC-ωPBE-D3(BJ)": -486.0, "ωB97M-V in C-PCM": -484.2}, "energy_without_thermal_terms_by_ωB97M-V_kJ_per_mol": -551.9, "centre": "Si2", "centre's_charge": 1.12, "centre's_neighbours": [{"atoms": "Si2–Si9", "group": "SiH(O)(Si)(Si), which leaves", "length_ang": 3.134, "bond_order": 0, "charge": 0.66}, {"atoms": "Si2–F1", "group": "F", "length_ang": 1.629, "bond_order": 0.62, "charge": -0.57, "hydrogen_bonds_accepted": 0}, {"atoms": "Si2–Si3", "group": "SiH₂(Si)", "length_ang": 2.352, "bond_order": 0.93, "charge": 0.17}, {"atoms": "Si2–Si7", "group": "SiH₂(Si)", "length_ang": 2.352, "bond_order": 0.93, "charge": 0.17}, {"atoms": "Si2–O11", "group": "O(Si)", "length_ang": 1.655, "bond_order": 0.72, "charge": -0.99, "hydrogen_bonds_accepted": 1}]}], "barrier": {"at_25_C_kJ_per_mol": {"ωB97M-V": 69.9, "PBE0-D3(BJ)": 66.6, "r²SCAN-D4": 57.7, "LC-ωPBE-D3(BJ)": 83.9, "ωB97M-V in C-PCM": 85.4}, "range_over_the_methods_kJ_per_mol": 27.7, "that_range_as_percent_of_ωB97M-V's_barrier": 40, "by_ωB97M-V_it_runs": "from the separate reactants to saddle 2", "its_parts_by_ωB97M-V_kJ_per_mol": {"energy_in_a_vacuum": 85.8, "the_continuum": -70.7, "zero_point_energy": -2.1, "thermal_enthalpy": 0.2, "minus_T_times_entropy": 56.8}, "the_same_rise_by_the_structures'_B3LYP-D4_kJ_per_mol": 69.6}, "rates": [{"celsius": 25, "barrier_by_ωB97M-V_kJ_per_mol": 69.9, "log10_of_the_rate_per_second_with_1_mol_per_L_of_etchant": {"ωB97M-V": 0.5, "PBE0-D3(BJ)": 1.1, "r²SCAN-D4": 2.7, "LC-ωPBE-D3(BJ)": -1.9, "ωB97M-V in C-PCM": -2.2}, "log10_of_the_dilute_rate_constant_from_the_separate_reactants_by_ωB97M-V_L_per_mol_s": 0.5}, {"celsius": 80, "barrier_by_ωB97M-V_kJ_per_mol": 81.1, "log10_of_the_rate_per_second_with_1_mol_per_L_of_etchant": {"ωB97M-V": 0.9, "PBE0-D3(BJ)": 1.4, "r²SCAN-D4": 2.7, "LC-ωPBE-D3(BJ)": -1.2, "ωB97M-V in C-PCM": -1.4}}], "net_reaction": {"about": "That bond's reaction with the neutral reagent, between separate molecules in the continuum with no explicit water, each at 1 mol/L but for water, which is pure. The path's own products may differ from these, as by taking up water. Against eight measured equilibria, ωB97M-V's net reactions are 28 kJ/mol (109%) too favourable for the four in which HF replaces a borate's OH, and 6 (47%) off on average for the rest.", "smiles": "CC(=O)OO + F[Si]12[SiH2][SiH]3[SiH2][SiH]([SiH2][SiH]1[SiH2]3)[SiH2]2 >> CC(=O)O + F[Si]12O[SiH]3[SiH2][SiH]([SiH2][SiH]([SiH2]3)[SiH2]1)[SiH2]2", "free_energy_at_25_C_kJ_per_mol": {"ωB97M-V": -509.9, "PBE0-D3(BJ)": -482.2, "r²SCAN-D4": -490.9, "LC-ωPBE-D3(BJ)": -503.0, "CCSD(T)": -513.3, "ωB97M-V in C-PCM": -510.0}, "energy_without_thermal_terms_by_ωB97M-V_kJ_per_mol": -517.6}, "starts_in_the_search": 7546, "series": ["A bond across the dimer of a nine-atom cage cut from Si(100) and capped with H, in which what changes is the centre's groups", "Si–Si bonds of a centre with F in cages cut from silicon, in which what changes is the site", "SiF–Si across the dimer of a nine-atom cage cut from Si(100) and capped with H with each etchant"], "structures_ang": {"the separate cluster": ["F -3.486 -0.109 1.124", "Si -1.876 0.014 0.792", "Si -1.090 2.230 0.892", "Si 0.781 2.036 -0.520", "Si 2.333 0.536 0.418", "Si 1.352 -1.550 0.894", "Si 0.312 -2.392 -1.038", "Si -1.350 -0.764 -1.395", "Si -0.238 1.053 -2.395", "Si -0.539 -1.249 2.261", "H -2.074 3.180 0.304", "H -0.768 2.658 2.279", "H 1.432 3.346 -0.802", "H 3.463 0.340 -0.533", "H 2.888 1.119 1.672", "H 2.357 -2.471 1.492", "H 1.226 -2.518 -2.205", "H -0.282 -3.726 -0.752", "H -2.542 -1.249 -2.143", "H -1.198 2.011 -3.009", "H 0.725 0.611 -3.438", "H -0.264 -0.537 3.537", "H -1.161 -2.568 2.563"], "the reactants' complex": ["F -0.265 -0.443 -1.760", "Si 0.055 -0.892 -0.202", "Si 1.202 0.726 1.059", "Si 0.598 -0.021 3.210", "Si 1.403 -2.194 3.615", "Si 0.706 -3.697 1.945", "Si 1.363 -2.849 -0.146", "Si -1.630 -3.611 1.696", "Si -1.934 -1.381 1.004", "Si -1.739 -0.104 2.972", "O -0.394 2.693 -3.816", "O 0.544 1.623 -3.964", "C 1.483 1.595 -2.993", "C 2.474 0.502 -3.250", "O 1.513 2.374 -2.062", "O -2.320 1.340 -2.674", "O -2.288 2.452 -0.208", "O -0.297 4.185 -0.927", "H 2.665 0.714 0.800", "H 0.672 2.098 0.866", "H 1.057 0.904 4.284", "H 2.891 -2.175 3.665", "H 0.907 -2.658 4.941", "H 1.233 -5.064 2.216", "H 0.963 -3.782 -1.235", "H 2.817 -2.561 -0.261", "H -2.057 -4.574 0.645", "H -2.375 -3.913 2.948", "H -3.171 -1.138 0.215", "H -2.425 -0.761 4.117", "H -2.294 1.266 2.809", "H -1.180 2.208 -3.388", "H 3.386 0.965 -3.661", "H 2.733 0.025 -2.295", "H 2.093 -0.238 -3.963", "H -2.391 1.734 -1.764", "H -1.856 0.499 -2.526", "H -3.078 2.948 0.055", "H -1.594 3.136 -0.386", "H 0.305 3.579 -1.411", "H 0.223 4.491 -0.168"], "saddle 1": ["F -1.170 -1.409 -1.061", "Si -0.886 0.111 -0.415", "Si -1.177 0.552 1.881", "Si -0.505 2.807 1.978", "Si -2.160 4.128 0.958", "Si -2.626 3.350 -1.209", "Si -2.979 1.028 -1.191", "Si -0.643 3.359 -2.462", "Si 0.616 1.740 -1.316", "Si 1.407 2.822 0.616", "O 0.983 -0.770 0.064", "O 0.847 -1.966 0.860", "C 1.741 -2.033 1.868", "C 1.489 -3.254 2.703", "O 2.603 -1.200 2.061", "O 2.389 -1.687 -1.696", "O -0.610 -4.160 -0.804", "O 2.035 -4.190 -1.378", "H -0.350 -0.261 2.811", "H -2.601 0.404 2.293", "H -0.256 3.281 3.370", "H -3.401 4.084 1.783", "H -1.712 5.549 0.907", "H -3.717 4.160 -1.824", "H -3.303 0.632 -2.597", "H -4.166 0.651 -0.366", "H 0.064 4.670 -2.505", "H -0.926 2.946 -3.865", "H 1.724 1.171 -2.133", "H 2.513 2.058 1.256", "H 1.899 4.201 0.341", "H 3.316 -1.457 -1.513", "H 2.452 -3.681 3.014", "H 0.942 -2.935 3.605", "H 0.888 -4.000 2.168", "H 1.739 -1.215 -0.898", "H 2.297 -2.712 -1.602", "H -1.179 -4.589 -1.462", "H -0.832 -3.211 -0.859", "H 1.058 -4.259 -1.203", "H 2.197 -4.714 -2.178"], "intermediate 1": ["F -0.737 -0.934 -2.271", "Si 0.074 -0.885 -0.787", "Si 2.344 -0.363 -0.357", "Si 2.462 -0.668 1.977", "Si 2.436 -2.982 2.396", "Si 0.578 -3.979 1.361", "Si 0.435 -3.288 -0.880", "Si -1.405 -2.968 2.106", "Si -1.108 -0.789 1.278", "Si 0.422 0.146 2.806", "O -0.335 1.042 -1.141", "O 0.190 1.848 -0.085", "C 0.721 3.008 -0.516", "C 1.365 3.745 0.617", "O 0.688 3.373 -1.677", "O -3.415 -0.317 -2.861", "O -2.668 1.840 -1.652", "O -1.730 3.719 -3.141", "H 3.255 -1.332 -1.030", "H 2.806 1.000 -0.738", "H 3.666 -0.048 2.602", "H 3.685 -3.606 1.871", "H 2.409 -3.228 3.867", "H 0.603 -5.455 1.582", "H -0.726 -4.034 -1.462", "H 1.629 -3.731 -1.664", "H -2.570 -3.658 1.481", "H -1.609 -2.986 3.581", "H -2.370 0.001 1.193", "H 0.184 -0.357 4.190", "H 0.376 1.630 2.862", "H -1.727 1.497 -1.361", "H 1.293 4.825 0.434", "H 0.916 3.479 1.581", "H 2.430 3.459 0.637", "H -3.609 -0.249 -3.809", "H -2.536 -0.740 -2.807", "H -2.067 4.615 -2.983", "H -3.062 1.067 -2.189", "H -0.844 3.696 -2.722", "H -2.448 2.608 -2.286"], "saddle 2": ["F -1.608 -1.422 -0.107", "Si -0.798 0.095 -0.077", "Si -0.926 1.003 2.094", "Si -0.176 3.213 1.841", "Si -1.801 4.410 0.636", "Si -2.291 3.354 -1.405", "Si -2.756 1.076 -1.088", "Si -0.302 3.082 -2.609", "Si 0.842 1.552 -1.235", "Si 1.715 2.890 0.490", "O 0.769 -0.777 0.008", "O 0.790 -2.008 0.915", "C 1.852 -2.007 1.726", "C 1.820 -3.207 2.635", "O 2.711 -1.145 1.737", "O 1.952 -2.201 -1.972", "O 1.054 -4.450 -1.379", "O -1.234 -4.095 -0.394", "H -0.048 0.284 3.063", "H -2.314 0.960 2.640", "H 0.107 3.903 3.133", "H -3.040 4.519 1.459", "H -1.324 5.800 0.383", "H -3.343 4.118 -2.137", "H -3.039 0.510 -2.445", "H -4.002 0.860 -0.288", "H 0.473 4.337 -2.827", "H -0.607 2.506 -3.951", "H 1.944 0.897 -1.997", "H 2.763 2.169 1.266", "H 2.312 4.170 0.012", "H 1.524 -1.576 -1.332", "H 2.837 -3.611 2.727", "H 1.489 -2.865 3.629", "H 1.130 -3.981 2.275", "H 1.679 -1.905 -2.854", "H 1.433 -3.502 -1.671", "H 0.967 -5.006 -2.174", "H 0.097 -4.318 -0.966", "H -1.301 -4.504 0.483", "H -1.348 -3.130 -0.243"], "the products' complex": ["F -1.576 -1.487 2.035", "Si -0.080 -1.362 1.403", "Si 1.580 -1.882 2.986", "Si 3.544 -1.060 1.987", "Si 3.888 -2.123 -0.084", "Si 2.077 -1.799 -1.551", "Si 0.140 -2.666 -0.542", "Si 1.720 0.507 -1.827", "Si 1.179 1.298 0.322", "Si 3.139 1.226 1.622", "O 0.070 0.243 1.026", "O -3.737 0.034 -0.034", "C -3.141 -0.254 -1.175", "C -3.825 -1.335 -1.959", "O -2.114 0.310 -1.551", "O -2.251 4.109 0.484", "O -1.582 3.004 -1.908", "O -2.437 1.611 1.552", "H 1.636 -3.350 3.217", "H 1.315 -1.188 4.275", "H 4.728 -1.281 2.865", "H 4.088 -3.582 0.136", "H 5.126 -1.577 -0.707", "H 2.361 -2.476 -2.848", "H -1.045 -2.563 -1.429", "H 0.333 -4.085 -0.142", "H 0.652 0.763 -2.826", "H 2.970 1.178 -2.277", "H 0.527 2.629 0.325", "H 4.260 1.863 0.879", "H 2.960 1.932 2.920", "H -1.539 1.232 1.503", "H -3.801 -2.270 -1.377", "H -3.326 -1.486 -2.923", "H -4.882 -1.069 -2.113", "H -1.988 3.800 -0.420", "H -1.486 4.602 0.817", "H -2.151 3.252 -2.652", "H -1.771 2.052 -1.749", "H -3.213 0.711 0.526", "H -2.350 2.540 1.217"]}, "run_times": ["search by a learned potential (OrbMol-v2) plus a model of solvation (41 atoms): 1,931 s on 32 vCPUs (Intel Xeon).", "convergence of saddles, with the descents to their ends, by B3LYP-D4 in C-PCM water, in PySCF, 2 runs (41 atoms): 3,390 to 5,347 s each on 32 vCPUs (Intel Xeon).", "relaxation of the lowest candidates by B3LYP-D4 in C-PCM water, in PySCF, 3 runs (41 atoms): 1,553 to 1,782 s each on 32 vCPUs (AMD EPYC, Intel Xeon).", "vibrations by B3LYP-D4 in C-PCM water, in PySCF, 17 runs (23 to 41 atoms): 450 to 1,641 s each on 32 vCPUs (AMD EPYC, Intel Xeon).", "def2-TZVPD single points in PySCF, in four functionals in SMD water, and in ωB97M-V also in C-PCM and a vacuum, 6 runs (41 atoms): 1,129 to 1,643 s each on 16 vCPUs (AMD EPYC).", "search by a learned potential (OrbMol-v2) plus a model of solvation, 3 runs (18 to 24 atoms): 33 to 634 s each on 16 vCPUs (AMD EPYC).", "relaxation of the lowest candidates by B3LYP-D4 in C-PCM water, in PySCF, 2 runs (23 to 24 atoms): 75 to 76 s each on 16 vCPUs (AMD EPYC).", "relaxation of the lowest candidates by B3LYP-D4 in C-PCM water, in PySCF, 3 runs (8 to 18 atoms): 30 to 246 s each on 4 vCPUs (AMD EPYC).", "vibrations by B3LYP-D4 in C-PCM water, in PySCF (18 atoms): 214 s on 16 vCPUs (AMD EPYC).", "search by a learned potential (OrbMol-v2) plus a model of solvation, 2 runs (8 to 9 atoms): 22 to 279 s each on 4 vCPUs (AMD EPYC).", "vibrations by B3LYP-D4 in C-PCM water, in PySCF, 2 runs (8 to 9 atoms): 50 to 58 s each on 4 vCPUs (AMD EPYC).", "def2-TZVPD single points in PySCF, in four functionals in SMD water, and in ωB97M-V also in C-PCM and a vacuum, 5 runs (8 to 24 atoms): 44 to 971 s each on 4 vCPUs (AMD EPYC, Intel Xeon)."]}